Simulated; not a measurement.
{"formula": "ZrFe4Au", "space_group": "F-43m", "property": "magnetic ground state among collinear orders", "method": {"name": "r²SCAN", "program": "dft", "known_error": "On metals of V to Ni other than oxides and halides in our tests, it told rightly whether a magnet has a net moment or is an antiferromagnet in 82 of 96, made strong magnets' net moments 14% too large on average, and gave moments to 13 of 22 that have no magnetic order. Its competing phases and elements may have used any of our builds. Put on one zero, their energies agreed within 0.13 meV per atom in nine of ten, but about one magnetic run in fifty ended in another state."}, "notes": ["The moments are spins alone, and a site's is that within a sphere whose radius is about 0.4 of its atom's shortest bond.", "The values with spin–orbit coupling rest on a further run, with no atom moved and the spins started along c. All the others leave it out.", "The polarisation is averaged over about 0.1 eV.", "Moments that are too large can reverse the polarisation's sign, as they do in iron.", "r²SCAN puts the magnetic metals Cr, Fe and Co too low in energy beside many of their compounds, so one that has been made can seem unstable, most of all where that element is among its competing phases.", "In our tests r²SCAN made most magnetic metals' net moments too large, a few by over half. A weak moment can be several times too large, and even a large one may not be real."], "caution": "Some of these results are doubtful; see the notes after them.", "structure": {"cell": {"a": 6.977}, "sites": [["Zr", "4a", 0, 0, 0], ["Fe", "16e", 0.6259, 0.6259, 0.6259], ["Au", "4c", 0.25, 0.25, 0.25]], "relaxed_in": "r²SCAN", "starting_structure": "a calculated one from the Alexandria database"}, "values": {"magnetic_order": "ferrimagnetic", "kind_of_order_is_decided_in_this_method": true, "net_moment_μB_per_formula_unit": 9.16, "magnetisation_T": 1.26, "site_moments_μB": {"Zr": -0.61, "Fe": 2.64, "Au": 0.05}, "spin_polarisation_at_fermi_level_percent": 7, "with_spin_orbit": {"sizes_of_spin_moments_μB": {"Zr": 0.6, "Fe": 2.66}, "net_spin_moment_μB_per_formula_unit": 9.27}, "without_it_on_the_same_k_points": {"sizes_of_spin_moments_μB": {"Zr": 0.6, "Fe": 2.66}, "net_spin_moment_μB_per_formula_unit": 9.25}, "list_of_orders": [{"order": "parallel spins on Fe with Zr opposed", "energy_meV_per_magnetic_atom": 0}, {"order": "spins opposed in none of the Fe–Fe pairs at 2.45 Å and half at 2.48 Å", "energy_meV_per_magnetic_atom": 116}, {"order": "spins opposed in none of the Fe–Fe pairs at 2.45 Å and 2/3 at 2.48 Å", "energy_meV_per_magnetic_atom": 161}, {"order": "spins opposed in half of the Fe–Fe pairs at 2.45 Å and none at 2.48 Å", "energy_meV_per_magnetic_atom": 199}]}, "ground_state": {"method": "r²SCAN", "program": "dft", "energy_above_hull_meV_per_atom": 69}, "notes_on_the_results": {"notes": ["By their coarse meshes of k-points, the list's energies can be several meV off.", "This is the lowest state found from nine collinear starts. The list's distances and energies, per Fe, are from rougher runs with fewer k-points, on the structure relaxed from parallel spins. With the two compared states relaxed and with the full k-points, the best other state whose large spins aren't parallel lies 109 meV per Fe higher. The list leaves out further states, from +211 up."]}}